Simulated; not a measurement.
{"formula": "(NH4)2NaInF6", "space_group": "Fm-3m", "property": "band gap under pressure", "method": {"name": "r²SCAN, from cells of slightly less and more volume with the shape and atoms relaxed, at 0 K", "program": "dft", "known_error": "In our tests of r²SCAN on nine mostly stiff crystals without moments, the gap's dE/d ln V was on average 1.0 eV from the measured one and its dE/dP 7 meV per GPa, though a soft crystal's error per GPa can be many times that."}, "notes": ["The remaining notes are on the crystal's structure and ground state.", "The gap in r²SCAN is typically 20 to 30% too narrow, by our tests."], "values": {"gap_slope_with_pressure_meV_per_GPa": 90.1, "gap_slope_with_log_volume_eV": -4.57, "least_direct_gap_slope_with_log_volume_eV": -4.8, "hydrostatic_bulk_modulus_GPa": 50.8}, "structure": {"cell": {"a": 8.571}, "sites": [["Na", "4a", 0, 0, 0], ["In", "4b", 0.5, 0.5, 0.5], ["N", "8c", 0.25, 0.25, 0.25], ["H", "32f", 0.1812, 0.1812, 0.1812], ["F", "24e", 0.2569, 0, 0]], "relaxed_in": "r²SCAN", "starting_structure": "a calculated one from the Materials Project"}, "ground_state": {"method": "r²SCAN", "program": "dft", "energy_above_hull_meV_per_atom": 7, "band_gap_eV": 6.18, "magnetic_order": "none"}, "notes_on_the_results": {"notes": ["With 2% less and more volume (steps of 0.02 in ln V), and the shape and atoms relaxed, the pressure changes by +1.07 and −0.96 GPa, which is a bulk modulus of 50.8 GPa.", "The r²SCAN gap changes by +89 meV when squeezed and by −94 meV when stretched, so dE/d ln V is −4.57 eV and dE/dP is 90.1 meV per GPa.", "The least direct gap changes by +98 meV when squeezed and by −94 meV when stretched, so its dE/d ln V is −4.80 eV and its dE/dP is 94.6 meV per GPa."]}, "run_times": {"this_property": ["r²SCAN relaxation in a fixed cell, 2 runs (18 atoms, 6×6×6 k-mesh): 8 s (1 step) and 14 s (4 steps) on 4 vCPUs (AMD EPYC).", "r²SCAN relaxation in a fixed cell (18 atoms, 6×6×6 k-mesh, 4 steps): 7 s on 16 vCPUs (AMD EPYC).", "r²SCAN single point with band energies, 3 runs (18 atoms, 4×4×4 k-mesh, bands at 22 k-points): 7 to 8 s each on 4 vCPUs (AMD EPYC), summing to 22 s.", "Together these used 4.8 vCPU-minutes."]}}